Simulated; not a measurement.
{"material": "amorphous Si₆₇La₂₃Al₁₀ oxynitride with 29% N", "family": "silicate glasses and oxynitrides", "design": {"base": "Si", "second": "Al", "second_percent": 10, "third": "La", "third_percent": 23, "fourth": null, "fourth_percent": 0, "nitrogen": 29}, "nominal_atomic_percent": {"Al": 3.84, "La": 8.84, "N": 17.86, "O": 43.72, "Si": 25.74}, "method": "One cell of this glass, which learned potentials quenched from the melt and DFT then relaxed. One cell's values scatter about the glass's. Springs kept the hot anions from pairing. So fast a quench leaves more disorder than a real glass has, and the composition may really crystallise or unmix. VASP then calculated the cells in r²SCAN+rVV10 at one k-point, without spin. A cell counts as relaxed if no force is over 0.15 eV/Å. A learned potential proposes how the ions follow a strain or a field, and directions in which it slides are pinned. That can leave one cell's modulus a fifth too high. The moduli are Voigt's averages, an upper bound. Neighbours are counted within 1.32 times the cation's usual distance to its three nearest anions, and their means are over the cations. The mean bond length averages each kind of bond's median. The formation energy is from the elements' crystals and molecules, whose runs had their own cutoff and k-meshes, with no correction. The electrons' responses are plain r²SCAN's. The spectrum is of independent electrons on a finer mesh, with the empty bands raised by HSE06's shift. Tauc's line is fitted where α is 30,000 to 200,000 per cm, and no gap is given where it ends well below the cells' lowest transitions. The index is at 633 nm, from ε∞ in a finite field, with that spectrum's dispersion.", "check_against_measurements": {"summary": "Against measurements on dense films and bulk glasses of oxides and oxynitrides, this method's mean error, and its root-mean-square error in a change, were: density 1% low and 5% (45 cases); Young's modulus 18% low and 21% (29 cases); index 1% high and 3% (34 cases); dielectric constant κ 3% low and 37% (76 cases); Tauc gap 13% low and 23% (31 cases, and 1 with no value). Over amorphous materials of all sorts, they were 1% high and 2% for 50 bond lengths, and 1% high and 13% for 53 coordination numbers. No formation energy or thermal conductivity was compared.", "properties": {"density": {"bar": "met", "least_change_taken_as_resolved": "12%"}, "Young's modulus": {"bar": "missed, with an error in a change of 21% (23% among films), against a bar of 11% and 64% for predicting no change", "least_change_taken_as_resolved": "26%"}, "refractive index": {"bar": "missed, with an error in a change of 4.1% among films, against a bar of 3.5% and 19% for predicting no change", "least_change_taken_as_resolved": "7%"}, "dielectric constant κ": {"bar": "missed, with an error in a change of 37% (45% among films), against a bar of 15% and 90% for predicting no change", "least_change_taken_as_resolved": "57%"}, "Tauc gap": {"bar": "missed, with an error in a change of 23%, against a bar of 9% and 39% for predicting no change", "least_change_taken_as_resolved": "26%"}, "mean bond length": {"bar": "missed, with an error in a change of 2.7% among films, against a bar of 2% and 22% for predicting no change", "least_change_taken_as_resolved": "4%"}, "mean coordination number": {"bar": "missed, with an error in a change of 13% (15% among films), against a bar of 10% and 69% for predicting no change", "least_change_taken_as_resolved": "17%"}}}, "atoms_in_the_cell": {"Al": 4, "La": 9, "N": 19, "O": 45, "Si": 27}, "density_g_per_cm3": 3.774, "youngs_modulus_gpa": 132.132, "mean_coordination": 4.875, "mean_bond_length_angstrom": 2.023, "formation_energy_ev_per_atom": -2.607, "static_dielectric_constant": 10.832, "refractive_index": 1.823, "tauc_gap_ev": 4.9, "bulk_modulus_gpa": 102.012, "shear_modulus_gpa": 51.448, "electronic_dielectric_constant": 3.253, "hse06_gap_between_levels_at_gamma_ev": 3.964, "failures": [], "structure_from_the_learned_potential": {"cubic_cell_side_angstrom": 11.107, "positions_angstrom": {"Al": [[8.045, 2.946, 3.328], [2.23, 1.727, 10.66], [6.342, 3.586, 5.895], [3.319, 3.705, 1.522]], "La": [[0.359, 7.666, 4.756], [3.645, 2.289, 7.212], [6.568, 5.356, 0.654], [7.947, 4.582, 8.293], [6.995, 0.249, 6.908], [3.973, 8.837, 5.811], [11.085, 4.259, 2.352], [2.018, 11.105, 2.606], [3.088, 7.618, 2.292]], "N": [[10.194, 5.174, 9.649], [3.085, 4.201, 3.25], [9.722, 2.551, 3.307], [10.681, 2.676, 5.934], [9.702, 8.921, 1.984], [1.107, 2.272, 3.545], [9.399, 0.494, 7.04], [9.547, 9.072, 5.937], [1.625, 5.834, 9.054], [7.896, 2.755, 6.886], [7.543, 9.578, 0.109], [1.221, 3.183, 9.984], [3.734, 9.753, 10.336], [7.461, 2.765, 1.632], [10.744, 7.64, 8.023], [1.477, 8.989, 1.04], [5.565, 1.849, 5.969], [2.238, 7.91, 7.263], [5.314, 10.677, 4.646]], "O": [[3.972, 5.798, 7.614], [5.429, 3.563, 7.914], [2.407, 4.949, 0.598], [5.939, 5.561, 9.533], [6.001, 8.028, 6.492], [5.832, 0.805, 0.745], [9.956, 2.891, 0.133], [8.158, 1.057, 10.697], [6.588, 5.342, 6.526], [2.71, 2.132, 1.177], [8.392, 6.888, 7.066], [11.067, 5.078, 7.116], [0.147, 5.136, 4.559], [5.991, 8.333, 9.506], [10.841, 0.211, 4.723], [3.521, 1.244, 9.519], [0.682, 10.047, 6.873], [7.083, 3.836, 4.322], [4.637, 4.218, 5.342], [9.955, 2.763, 8.566], [3.384, 6.587, 4.542], [5.407, 5.808, 3.104], [2.061, 9.051, 4.045], [8.231, 7.029, 10.334], [0.554, 7.027, 2.512], [7.604, 3.654, 10.362], [9.124, 5.391, 1.084], [8.357, 9.018, 8.553], [6.024, 0.015, 9.458], [3.588, 7.265, 9.637], [3.64, 4.154, 9.571], [5.012, 3.474, 1.082], [5.338, 8.294, 3.597], [10.773, 7.287, 0.044], [1.189, 9.383, 9.392], [4.875, 7.513, 0.691], [3.326, 1.602, 4.625], [4.268, 10.782, 7.634], [4.16, 10.089, 2.263], [1.992, 3.661, 5.748], [1.53, 0.208, 11.103], [7.301, 7.478, 2.04], [5.395, 1.806, 3.105], [7.432, 6.915, 4.582], [7.061, 9.99, 2.624]], "Si": [[1.97, 9.791, 10.739], [2.852, 6.761, 8.301], [10.345, 10.565, 6.151], [4.819, 4.853, 8.652], [9.6, 6.229, 10.915], [5.502, 9.916, 3.164], [11.088, 8.17, 1.415], [4.979, 1.208, 4.571], [4.614, 8.235, 10.388], [2.169, 4.608, 10.111], [4.153, 5.202, 4.198], [0.966, 8.809, 7.914], [6.422, 7.098, 3.365], [0.375, 4.164, 5.837], [10.784, 1.86, 4.386], [0.063, 6.014, 8.456], [4.344, 10.947, 9.246], [10.658, 3.435, 9.841], [5.873, 2.18, 1.619], [9.254, 8.247, 7.366], [2.43, 2.98, 4.255], [7.561, 8.493, 9.879], [6.999, 6.837, 6.161], [8.073, 9.021, 1.723], [9.455, 2.168, 7.053], [8.331, 2.567, 0.183], [6.9, 0.051, 10.87]]}}, "structure_relaxed_by_dft": {"cubic_cell_side_angstrom": 11.093, "positions_angstrom": {"Al": [[8.089, 2.969, 3.324], [2.233, 1.725, 10.629], [6.435, 3.636, 5.839], [3.354, 3.686, 1.518]], "La": [[11.039, 7.767, 4.488], [3.809, 2.296, 7.202], [6.595, 5.284, 0.682], [7.92, 4.702, 8.281], [6.87, 10.799, 6.795], [3.845, 8.722, 5.748], [0.028, 4.203, 2.32], [2.017, 0.006, 2.575], [3.022, 7.505, 2.324]], "N": [[10.194, 5.167, 9.634], [3.114, 4.187, 3.251], [9.76, 2.519, 3.296], [10.73, 2.648, 5.936], [9.722, 8.823, 2.15], [1.172, 2.219, 3.591], [9.159, 0.596, 6.918], [9.366, 9.147, 5.979], [1.617, 5.834, 9.031], [8.054, 3.208, 6.703], [7.596, 9.537, 0.154], [1.213, 3.175, 9.955], [3.702, 9.723, 10.317], [7.51, 2.708, 1.625], [10.72, 7.636, 7.986], [1.471, 8.958, 1.044], [5.788, 1.775, 5.986], [2.266, 8.023, 7.38], [5.257, 10.613, 4.665]], "O": [[4.0, 5.918, 7.633], [5.516, 3.65, 7.87], [2.476, 4.926, 0.557], [5.878, 5.571, 9.61], [6.11, 8.258, 6.454], [5.868, 0.754, 0.766], [9.97, 2.866, 0.12], [8.178, 1.027, 10.65], [6.449, 5.492, 6.461], [2.675, 2.146, 1.172], [8.38, 6.903, 7.028], [11.037, 5.07, 7.098], [0.119, 5.142, 4.532], [5.961, 8.3, 9.561], [10.784, 0.187, 4.73], [3.534, 1.225, 9.496], [0.52, 10.091, 6.944], [7.05, 3.912, 4.196], [4.667, 4.104, 5.328], [9.904, 2.731, 8.542], [3.515, 6.547, 4.605], [5.428, 5.766, 3.083], [1.925, 8.93, 4.043], [8.178, 6.956, 10.328], [0.536, 6.912, 2.374], [7.624, 3.648, 10.341], [9.174, 5.376, 1.103], [8.315, 8.984, 8.588], [6.03, 11.033, 9.467], [3.541, 7.204, 9.766], [3.617, 4.105, 9.438], [5.039, 3.413, 1.091], [5.292, 8.254, 3.56], [10.653, 7.388, 11.05], [1.085, 9.429, 9.421], [4.846, 7.542, 0.794], [3.418, 1.638, 4.71], [4.32, 10.73, 7.619], [4.127, 10.094, 2.275], [2.016, 3.699, 5.758], [1.544, 0.212, 0.026], [7.307, 7.445, 2.015], [5.43, 1.745, 3.117], [7.434, 6.997, 4.547], [7.052, 9.942, 2.673]], "Si": [[1.954, 9.775, 10.731], [2.847, 6.816, 8.364], [10.204, 10.625, 6.171], [4.826, 4.898, 8.625], [9.582, 6.202, 10.888], [5.467, 9.879, 3.171], [11.073, 8.14, 1.359], [5.062, 1.192, 4.616], [4.58, 8.213, 10.453], [2.178, 4.588, 10.056], [4.215, 5.142, 4.207], [0.914, 8.844, 7.936], [6.401, 7.084, 3.327], [0.382, 4.169, 5.818], [10.807, 1.838, 4.401], [0.061, 6.006, 8.421], [4.35, 10.901, 9.241], [10.634, 3.416, 9.791], [5.919, 2.134, 1.638], [9.225, 8.251, 7.389], [2.478, 2.975, 4.297], [7.535, 8.442, 9.927], [6.983, 6.944, 6.13], [8.085, 8.984, 1.778], [9.377, 2.27, 6.978], [8.346, 2.537, 0.156], [6.931, 0.016, 10.86]]}}, "run_times": ["melt and quench on the learned potential PET-MAD-S 1.6 (with VASP's single points, to correct its pressure), 6 runs (99 to 104 atoms): 6,233 to 8,960 s each on 4 vCPUs (AMD EPYC).", "r²SCAN+rVV10 relaxation in VASP, 6 runs (99 to 104 atoms): 308 to 1,253 s each on 16 vCPUs (AMD EPYC, Intel Xeon).", "r²SCAN response to a field in VASP, 4 runs (99 to 104 atoms): 1,102 to 2,530 s each on 16 vCPUs (AMD EPYC, Intel Xeon).", "r²SCAN+rVV10 force constants in VASP, 4 runs (99 to 104 atoms): 581 to 986 s each on 16 vCPUs (AMD EPYC, Intel Xeon).", "r²SCAN+rVV10 elastic constants in VASP, 6 runs (99 to 104 atoms): 805 to 1,287 s each on 16 vCPUs (AMD EPYC, Intel Xeon).", "HSE06 levels in VASP, 4 runs (99 to 104 atoms): 145 to 332 s each on 16 vCPUs (AMD EPYC, Intel Xeon).", "r²SCAN optical spectrum in VASP, 4 runs (99 to 104 atoms): 499 to 823 s each on 16 vCPUs (AMD EPYC, Intel Xeon).", "r²SCAN response to a field in VASP (again, by damped steps, as the Born charges had missed their sum rule) (104 atoms): 3,522 s on 16 vCPUs (AMD EPYC)."]}